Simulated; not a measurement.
{"fragment": "Hf(cyclo[C(CH2)CHCHCHCH])", "formula": "HfC6H6", "face": "HfSi(210)", "about": "Part of a network of reactions for the thermal atomic layer deposition of HfSi on itself. The slab was cut from the crystal at rev-vdW-DF2's lattice (a = 6.878, b = 3.778, c = 5.234 Å), and is 6.0 Å thick, with its lowest 42% of atoms held and Si outermost. In rev-vdW-DF2 it had the lowest surface energy of 39 endings of 9 low-index faces that aren't polar, each in its smallest cell, at chemical potentials midway between those of the film's equilibria with its two neighbouring solids. In rev-vdW-DF2's tests of this slab with Cl, CO and an adatom, a finer k-mesh than the energies' moved an energy of adsorption by up to 0.004 eV (0.2%), a wider cell (where the site was the same) by 0.009 eV (0.5%), and more held layers by 0.07 eV (4.1%), where the percentages are of those energies' mean size.", "method": "Plane-wave PAW DFT. rev-vdW-DF2 made the structures and vibrations, from starts that learned potentials proposed, and r²SCAN+rVV10, optB88-vdW and RPBE are single points on those structures. optB88-vdW is close kin to rev-vdW-DF2, so their agreement shows little, and RPBE has no dispersion, so it binds large fragments too weakly. A star marks what is adsorbed. Each fragment is alone in its cell on a clean face, where a film that grows is crowded and rough. Energies are electronic, with no zero-point energy unless they say so. The slab is Hf24Si24, with its lowest 20 atoms held, in a cell of 1.07 nm² by 22.5 Å, with a dipole correction. Its k-mesh is 2×2 shifted for structures and 3×3 for energies, which are extrapolated from a Gaussian smearing of 0.2 eV. Each energy had a search for lower electronic states. rev-vdW-DF2's also tested for a magnet, and the other methods have spin only where it found one. Free molecules and solids were relaxed in rev-vdW-DF2 too, in cells and meshes of their own, and each method has one cutoff for them and the slab. Atoms count as bonded within 1.22 times the sum of their covalent radii plus 0.1 Å, and hollows of different stacking aren't told apart. Wavenumbers are with the slab held still, so by the reduced mass the stretch of a bond to one of its atoms is too low, by up to about half where that atom is much the lighter.", "search": "The learned potential PET-MAD relaxed 112 starts, which were made by docking it at random sites. It then tried 96 changes to the lowest. Another learned potential relaxed 144 more starts. DFT relaxed 5 of the proposed structures.", "known_errors": ["Against 9 binding energies of H, O and small molecules on Ru, Rh and Ir, derived from measurements, the mean absolute error was 0.33 eV (29% of the mean size) in rev-vdW-DF2, 0.49 (43%) in r²SCAN+rVV10, 0.33 (29%) in optB88-vdW and 0.29 (25%) in RPBE. In rev-vdW-DF2, all of them were too strong. RPBE's error is mostly that of NH₃ and two alkanes, which it binds too weakly or not at all. In rev-vdW-DF2, 7 differences between them of over 0.2 eV (0.61 on average) were 25% off, and 100% had the right sign. So rev-vdW-DF2 missed our pass mark (0.2 eV and 25%, with differences under 50% off and 85% right in sign). Trends between faces are barely tested. No measured case had a halogen, a precursor or a large ligand, or was on Mo or a compound.", "In all 26 whole reactions that were checked against tabulated enthalpies (of metal halides, carbonyls and RuO₄), all four methods put the way from the gaseous precursor to the film too far uphill, by a mean 1.6 to 1.9 eV a molecule (47% to 57% of the mean size). Their spread doesn't show this error, and how it's shared among the steps is unknown.", "A random 75 early fragments were searched again, about three times as hard and from another seed. In rev-vdW-DF2 that found a state over 0.1 eV lower (3% of a mean formation energy) in 6 of them, by at most 0.8 eV. The larger ones among them had had about 50 to 65 starts on PET-MAD, where later ones have 112."], "first_starts_that_became_something_else_on_PET-MAD": {"Hf(cyclo[CCH2CHCHCHCH])*": 1}, "formation_energy_eV": {"reaction": "Hf(solid) + 6 CH4(g) → Hf(cyclo[C(CH2)CHCHCHCH])* + 9 H2(g)", "rev-vdW-DF2": 5.1, "r²SCAN+rVV10": 5.81, "optB88-vdW": 5.1, "RPBE": 6.69, "range": "1.59 eV, 28% of their mean size (0.71 eV without RPBE)", "signs": "agree"}, "in_rev-vdW-DF2": {"bonded": "Hf to 4 Hf and 2 Si; C to 1 Hf", "bonds_to_the_slab_Å": {"Hf1–Si(s)": [2.57, 2.83], "Hf1–Hf(s)": [3.11, 3.24, 3.31, 3.78], "C2–Hf(s)": [2.56]}, "own_bonds_Å": {"Hf1–C2": 2.45, "Hf1–C5": 2.26, "C2–C5": 1.47, "Hf1–C6": 2.4, "C5–C6": 1.45, "Hf1–C8": 2.59, "C6–C8": 1.42, "Hf1–C10": 2.6, "C8–C10": 1.42, "Hf1–C12": 2.41, "C5–C12": 1.45, "C10–C12": 1.42}, "bader_charge_e": 0.38, "bader_charges_e": {"Hf1": 1.36, "C2": -0.42, "C5": -0.14, "C6": -0.2, "C8": -0.13, "C10": -0.13, "C12": -0.19}, "work_function_eV": {"clean": 4.4, "with_it": 4.02}, "d_band_centre_of_the_bonded_atoms_when_clean_eV": 1.42, "largest_move_of_a_slab_atom_Å": 0.38, "wavenumbers_cm-1": "45 52 70 99 109 127 234 258 305 370 430 586 644 674 745 749 779 810 831 870 917 955 996 1029 1037 1055 1216 1222 1310 1358 1384 1407 1422 2815 3033 3112 3124 3137 3149", "poses_and_their_eV_above_it_on_the_structures_mesh": [["Hf to 4 Hf and 2 Si; C to 1 Hf", 0.0], ["Hf to 3 Hf and 2 Si; C to 1 Hf", 0.11], ["Hf to 3 Hf and 2 Si; C to 1 Hf", 0.25]], "structure_Å": "Hf1 0.00 0.00 1.47; C2 -0.85 2.15 2.27; H3 -1.91 2.17 2.55; H4 -0.49 3.17 2.01; C5 0.00 1.42 3.22; C6 -0.48 0.19 3.81; H7 -1.52 -0.01 4.07; C8 0.60 -0.72 3.88; H9 0.55 -1.74 4.27; C10 1.76 -0.09 3.38; H11 2.75 -0.53 3.31; C12 1.41 1.23 2.98; H13 2.08 1.97 2.53; Si(s) -0.30 -0.08 -1.09; Hf(s) -2.97 -0.05 -0.87; Hf(s) 2.11 1.12 -0.82; Hf(s) -0.82 2.44 -0.28; Hf(s) 1.53 -2.12 -0.44; Si(s) -1.18 -2.18 0.09"}, "run_times": ["a search for a fragment's poses with the learned potential PET-MAD (61 atoms): 738 s on 16 vCPUs (Intel Xeon).", "relaxations with a learned potential, and not DFT (61 atoms): 26 s on one shared H100.", "rev-vdW-DF2 relaxation of a slab, 6 runs (48 to 61 atoms): 69 to 356 s each on 16 vCPUs (AMD EPYC, Intel Xeon).", "rev-vdW-DF2 single point on a slab, with a search for lower electronic states, 3 runs (48 to 61 atoms): 25 to 258 s each on 16 vCPUs (Intel Xeon).", "r²SCAN+rVV10 single point on a slab, with a search for lower electronic states, 2 runs (48 to 61 atoms): 90 to 117 s each on 16 vCPUs (AMD EPYC).", "optB88-vdW single point on a slab, with a search for lower electronic states, 2 runs (48 to 61 atoms): 50 to 82 s each on 16 vCPUs (AMD EPYC, Intel Xeon).", "RPBE single point on a slab, with a search for lower electronic states, 2 runs (48 to 61 atoms): 24 to 176 s each on 16 vCPUs (AMD EPYC, Intel Xeon).", "rev-vdW-DF2 force constants of an adsorbate by finite differences in the DFT code, 3 runs (61 atoms): 243 to 388 s each on 16 vCPUs (AMD EPYC)."]}